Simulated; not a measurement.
{"formula": "Pd2MnSn", "space_group": "Fm-3m", "property": "optical response and colour of a metal", "method": {"name": "r²SCAN", "program": "dft", "known_error": "In our tests on 21 metals, its reflectance near 633 nm missed the measured one by 4 percentage points in the median, but by 19 to 28 in copper, TiN and AuAl₂, and in an earlier test by 38 in VN."}, "notes": ["The spectrum is that of independent particles, without local fields or spin–orbit coupling. The free electrons' damping isn't calculated, but taken as 0.1 eV. The transitions between bands are smeared by 0.1 eV, and their lifetimes, which would smooth peaks and dips, are left out.", "A reflectance is a flat surface's at normal incidence, and the colour is that of its mirror reflection in daylight. They and ε are means over polarisations. The film is free-standing and has that mean ε, and the sunlight is AM1.5G. The sphere is far smaller than the wavelength, and a value for a range is a mean over photon energy. The dip is the lowest clear local minimum from 390 to 750 nm, and its place is only rough.", "These are the figures of the magnetic order that is given, and can change much with that order. The plasma energy and colour can be far off if the moments are false.", "The lowest plasmon is taken as the first energy at which ε₁ rises through zero with an ε₂ under 2, or under 5 if that zero is sharp. The strongest peak of energy loss can lie far higher. Over 8 eV ε₁ often grazes zero, so the plasmon can be many eV wide, and another zero could have counted. Its energy hasn't been tested against measurement.", "The remaining notes are on the crystal's structure and ground state.", "r²SCAN can give a metal moments that are too large, or that the real one lacks, and can choose the wrong order."], "structure": {"cell": {"a": 6.39}, "sites": [["Pd", "8c", 0.25, 0.25, 0.25], ["Mn", "4a", 0, 0, 0], ["Sn", "4b", 0.5, 0.5, 0.5]], "relaxed_in": "r²SCAN", "starting_structure": "a measured one from the Crystallography Open Database"}, "values": {"unscreened_plasma_energy_of_free_electrons_eV": 6.8, "lowest_plasmon_eV": 12.83, "interband_onset_eV": null, "reflectance_percent": {"450 nm": 33, "550 nm": 36, "633 nm": 52, "650 nm": 55}, "permittivity_at_633_nm": {"ε1": -4.1, "ε2": 7.5}, "dip_in_reflectance": {"wavelength_nm": 520, "reflectance_percent": 32}, "interband_ε2": {"0.5 eV": 17, "0.75 eV": 12, "1 eV": 8.9, "1.25 eV": 5.4, "1.5 eV": 9.4, "2 eV": 6.9, "3 eV": 9.8, "5 eV": 8.3}, "plasmonic_quality_−ε1/ε2_at_633_nm": 0.54, "colour_CIELAB": {"L*": 69, "a*": 12, "b*": 7, "C*": 14}, "sunlight_absorbed_by_an_opaque_piece_percent": 38, "daylight_through_a_10_nm_film_percent": 51, "absorption_of_a_small_sphere_in_water_um2_per_um3": {"400 to 700 nm": 25, "700 to 1350 nm": 7.2}, "mean_interband_ε2_from_800_to_2500_nm": 9.6}, "ground_state": {"method": "r²SCAN", "program": "dft", "energy_above_hull_meV_per_atom": 0, "magnetic_order": "ferromagnetic"}, "notes_on_the_results": {"notes": ["The mean ε₁ first rises through zero at 2.28 eV, but with an ε₂ of 6.5 that is too damped to count as a plasmon. The lowest zero that is sharp, or has little loss, is the plasmon at 12.83 eV.", "Up to 8 eV, the mean ε₂ of the transitions between bands has local peaks of 9.7 at 1.6 eV and 10 at 4.5 eV. It is already over 1 at 0.3 eV, the lowest energy that is looked at, so no onset is given. A clear window, in which it stays under 1 just above the plasmon, is looked for only where the plasmon lies under 5 eV.", "Between 0.5 and 5 eV, a small sphere of it in water absorbs with its most prominent peak at 2.16 eV, where its cross-section for each volume is 32 μm² per μm³ and ε is −1.7 + 6.7i. By 5 eV that cross-section has risen further, to 61. The sphere's plasmon needs ε₁ near −3.5 and a small ε₂."]}, "run_times": {"this_property": ["r²SCAN single point with independent-particle optics (4 atoms, 16×16×16 k-mesh, 36 empty bands, spin-polarised): 4.5 min on 4 vCPUs (AMD EPYC)."]}}